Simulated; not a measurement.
{"formula": "Sr4PdAg3", "space_group": "Pmm2", "property": "relaxed structure and formation energy", "method": {"name": "r²SCAN", "program": "dft", "known_error": "On alloys and other crystals with few anions or none in our tests, it missed measured formation enthalpies by 0.05 eV per atom and volumes by 1.5% on average. Its competing phases and elements may have used any of our builds. Put on one zero, their energies agreed within 0.13 meV per atom in nine of ten, but about one magnetic run in fifty ended in another state."}, "notes": ["A learned potential took the relaxation's first steps, and DFT finished it. No distortion of lower symmetry was looked for, except any that an order of spins or orbitals brings, so the crystal may be unstable against one.", "The hull is built from a list of measured and predicted phases of these elements, in the same method. Most of those were relaxed by a learned potential and then loosely by DFT, which in a few left the potential's cell as it was.", "In our tests the cohesive energies of 22 transition metals missed by 0.4 eV per atom on average, and a compound carries its elements' errors in proportion.", "The states at the Fermi level are averaged over about 0.1 eV.", "A label such as Sr1 counts that element's sites, in the structure's order.", "The formation energy is relative to fcc Sr (ferromagnetic in r²SCAN, unlike the real metal; the moments lower that metal by about 8 meV per Sr atom), fcc Pd (ferromagnetic in r²SCAN, unlike the real metal; the moments lower that metal by about 10 meV per Pd atom) and fcc Ag.", "Our list of phases has no other structure of this formula, so none was compared."], "structure": {"cell": {"a": 4.383, "b": 4.723, "c": 11.785}, "sites": [["Sr", "1a", 0, 0, 0], ["Sr", "1b", 0, 0.5, 0.2935], ["Sr", "1c", 0.5, 0, 0.5223], ["Sr", "1d", 0.5, 0.5, 0.788], ["Pd", "1a", 0, 0, 0.7217], ["Ag", "1b", 0, 0.5, 0.5851], ["Ag", "1c", 0.5, 0, 0.218], ["Ag", "1d", 0.5, 0.5, 0.0804]], "relaxed_in": "r²SCAN", "before_relaxation": {"source": "a calculated one from the Alexandria database", "space_group": "Pmm2", "cell": {"a": 4.406, "b": 4.76, "c": 11.832}, "sites": [["Sr", "1a", 0, 0, 0], ["Sr", "1b", 0, 0.5, 0.2924], ["Sr", "1c", 0.5, 0, 0.5216], ["Sr", "1d", 0.5, 0.5, 0.7874], ["Pd", "1a", 0, 0, 0.7234], ["Ag", "1b", 0, 0.5, 0.5821], ["Ag", "1c", 0.5, 0, 0.2204], ["Ag", "1d", 0.5, 0.5, 0.0779]]}}, "values": {"formation_energy_eV_per_atom": -0.37, "energy_above_hull_meV_per_atom": 6, "cohesive_energy_eV_per_atom": 2.86, "band_gap_eV": 0.0, "states_at_fermi_level_per_eV_per_atom": 0.51, "unenhanced_sommerfeld_coefficient_mJ_per_K2_per_mol_of_atoms": 1.19, "density_g_per_cm3": 5.31, "volume_Å3_per_atom": 30.49, "magnetic_order": "none", "dimensions_of_bonding": 3, "is_polar": true, "nearest_neighbours_Å": {"Ag–Ag": 2.86, "Pd–Ag": 2.86, "Sr–Pd": 3.21, "Sr–Ag": 3.24}, "neighbours": {"Sr1": "1 Pd at 3.28 Å, 6 Ag (4 at 3.36 and 2 at 3.38 Å) and 6 Sr (4 at 4.08 and 2 at 4.19 Å)", "Sr2": "7 Ag (2 at 3.33, 4 at 3.34 and 1 at 3.44 Å) and 6 Sr (2 at 4.19 and 4 at 4.20 Å)", "Sr3": "2 Pd at 3.21 Å, 5 Ag (4 at 3.31 and 1 at 3.59 Å) and 6 Sr (2 at 3.92 and 4 at 4.20 Å)", "Sr4": "3 Ag (2 at 3.24 and 1 at 3.45 Å), 4 Pd at 3.32 Å and 6 Sr (2 at 3.92 and 4 at 4.08 Å)", "Pd": "2 Ag at 2.86 Å (111° apart) and 7 Sr (2 at 3.21, 1 at 3.28 and 4 at 3.32 Å)", "Ag1": "2 Pd at 2.86 Å (111° apart) and 7 Sr (2 at 3.24, 4 at 3.31 and 1 at 3.44 Å)", "Ag2 and Ag3": "2 Ag at 2.86 Å (111° apart) and 7 Sr at 3.33 to 3.59 Å"}, "lowest_mixture_of_other_formulas": [{"formula": "SrAg", "space_group": "Pnma", "share_of_atoms": 0.5, "formation_energy_eV_per_atom": -0.289, "structure_is_from": "the Materials Project"}, {"formula": "Sr2PdAg", "space_group": "P2_1/m", "share_of_atoms": 0.5, "formation_energy_eV_per_atom": -0.463, "structure_is_from": "OQMD"}], "energy_above_that_mixture_meV_per_atom": 6}, "notes_on_the_results": {"notes": ["The relaxed crystal is itself among the listed phases, one from Alexandria.", "No lower state came from starting with parallel or opposed spins."]}, "run_times": {"relaxation_and_ground_state": ["The learned potential PET-MAD, first guess at the structure, which DFT may not use (8 atoms): 12 s on 4 vCPUs (Intel Xeon).", "r²SCAN single point, 13 runs (8 atoms): from 15 s (128 k-points, light settings) to 37 s (128 k-points, spin-polarised, light settings) on 4 vCPUs (AMD EPYC), summing to 6.5 min.", "r²SCAN relaxation (8 atoms, 168 k-points, 4 steps): 11 s on 16 vCPUs (AMD EPYC).", "r²SCAN single point with band energies (8 atoms, 196 k-points, bands at 158 k-points): 14 s on 16 vCPUs (AMD EPYC).", "Together these used 34 vCPU-minutes."]}}